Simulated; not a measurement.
{"property": "adsorption energy", "adsorbate": "SiMe3(NMe2)", "adsorbate_name": "(dimethylamino)trimethylsilane", "adsorbate_formula": "C5H15NSi", "surface": "TiN(111), with a full layer of NH in the places of the next N", "series": ["Adsorption of trimethylsilyl compounds, Me3SiX, on TiN(111), with a full layer of NH in the places of the next N, changing the group X", "Adsorption of SiMe3(NMe2) on NHx-ended nitrides, changing the nitride", "Adsorption of SiMe3(NMe2) on TiN(111), changing how the surface is ended"], "definition": "The energy of the slab with one adsorbate, less those of the relaxed clean slab and the free adsorbate, so that a negative one means binding. It has no zero-point, thermal or spin–orbit term.", "method": "Plane-wave PAW DFT, with a dipole correction and Gaussian smearing of 0.2 eV, extrapolated to none. r²SCAN+rVV10 relaxed the slabs at a cutoff of 570 eV with a shifted 2×2 mesh, and their energies are single points with a shifted 3×3 mesh. rev-vdW-DF2 and vdW-DF2 each relaxed the lowest structure and its references again, with no search of its own (so a looser form may be lower in it) and with the slab scaled to its own lattice, at 510 eV (570 for vdW-DF2). The free adsorbate is in a box, at Γ with 0.01 eV of smearing, relaxed from a conformer that the learned potential OrbMol chose. The DFT code's cutoffs are the middle of a smooth edge, and its single points have its search for lower electronic states. The slab's runs have no spin.", "slab": "The slab was cut from the bulk crystal, with 7 atomic layers, of which 4 are Ti. The lowest 3 are held at the bulk's places. A held layer of O covers its back. Its cell has 48 Ti, 48 N, 12 H and 12 O, and one adsorbate on one side, which is 1.08 per nm².", "search": "The learned potential PET-MAD with D3 and another learned potential proposed poses from 240 starts and 48 further moves. DFT took a few steps in 10 trials, and went on to relax 4. The search was for the whole molecule, and didn't look for its reactions, whose products may lie much lower. Starts were put in contact, so a barrier may lie between the gas and a structure here.", "known_errors": "This sort of face wasn't checked against measurements. On others r²SCAN+rVV10 mostly bound small adsorbates too strongly, with mean errors of 23% for atoms, radicals and CO on bare metals, 31% for other molecules there and 41% on bare conducting compounds. Against the RPA on its own structures, on Cu, Ru, Mo and TiN, r²SCAN+rVV10 bound molecules more strongly by 0.42 eV on average (44%, in 38 cases), and atoms and radicals by 0.45 eV (12%, in 17). rev-vdW-DF2 did so by 21% and 13%. In 70 random cases, two searches that were at least as thorough as this one differed by over 0.05 eV in five (by up to 1.2 eV, or about 50%), and in a sixth only one of them found a minimum with the molecule whole. So a lower structure is missed in a few per cent or more. In 25 cases, 1.3 to 2 times the area moved the energy by 0.02 eV on average (1%), and 0.19 at most. On ten metallic faces two more held layers moved CO's and O's energies by 0.06 eV on average (2%), and by 0.13 at most.", "notes": ["The full, ordered layer is an idealised ending."], "adsorption_energy_eV": {"r²SCAN+rVV10": -0.66, "rev-vdW-DF2": -0.59, "vdW-DF2": -0.6}, "agreement": "The 3 functionals agree on the sign. They span 0.07 eV, or 11% of r²SCAN+rVV10's value.", "log10_of_the_desorption_rate_per_s": {"about": "Only an estimate, which takes the binding energy for the barrier. Its prefactor of 1e16 per second is assumed, and could be off by two or three powers of ten. Each 0.1 eV of error in the energy is about another, and r²SCAN+rVV10 mostly binds too strongly, so the true rate is probably higher, and may lie outside the range. A reaction may come first.", "150 °C": {"r²SCAN+rVV10": 8, "range_over_the_functionals": [8, 9]}, "300 °C": {"r²SCAN+rVV10": 10, "range_over_the_functionals": [10, 11]}}, "in_r²SCAN+rVV10": {"geometry": {"about": "A bond here is a distance within 0.4 Å of the sum of two covalent radii, or 0.3 Å with H.", "binding": "No atom of it is within bonding distance of the surface. It accepts 1 hydrogen bond.", "hydrogen_bonds_ang": [{"surface N–H···N": 2.19}], "height_of_its_lowest_N_over_the_outermost_N_ang": 3.2, "largest_move_in_the_slab_but_for_H_ang": {"Ti": 0.03}, "shortest_distance_to_its_periodic_images_ang": 4.73}, "parts_of_the_energy_eV": {"straining_the_slab": 0.02, "straining_the_adsorbate": 0.01, "between_its_periodic_images_without_the_slab": -0.01, "joining_the_two_in_those_shapes": -0.68}, "rVV10's_term_within_the_whole_eV": -0.47, "bader_charges_e": {"net_on_the_adsorbate's_atoms": 0.01, "at_its_closest_bonds_before_and_after": {"surface H (which had bonds to 1 N)": [0.35, 0.4], "adsorbate N (which had bonds to 2 C and 1 Si)": [-1.51, -1.49]}}, "dipole_of_the_free_adsorbate_debye": 0.21, "work_function_clean_and_covered_eV": [2.49, 2.37], "other_relaxed_structures": [{"binding": "No atom of it is within bonding distance of the surface, and it has no ordinary hydrogen bond.", "energy_from_the_same_zero_eV": -0.64}], "structure": {"about": "In Å, from the slab's nearest atom, with z along the outward normal.", "cell_ang": [[10.347, 0.0, 0.0], [-5.174, 8.961, 0.0], [0.0, 0.0, 31.0]], "adsorbate": ["Si -0.95 0.51 2.93", "C -1.07 0.55 4.80", "H -1.98 0.04 5.15", "H -0.22 0.04 5.26", "H -1.09 1.57 5.18", "C -0.92 -1.27 2.36", "H 0.00 -1.75 2.71", "H -0.95 -1.36 1.27", "H -1.75 -1.85 2.77", "C 0.61 1.39 2.41", "H 0.69 1.50 1.32", "H 1.48 0.82 2.75", "H 0.70 2.39 2.85", "C -3.63 0.69 2.30", "N -2.32 1.31 2.19", "C -2.42 2.76 2.29", "H -3.56 -0.38 2.13", "H -4.29 1.11 1.53", "H -4.11 0.86 3.27", "H -1.45 3.23 2.12", "H -2.79 3.10 3.27", "H -3.11 3.13 1.53"], "nearest_atoms_of_the_slab": ["H 0.00 0.00 0.00", "H -5.20 -0.06 0.00", "H -2.64 -1.49 0.00", "H -2.56 4.51 0.00", "H -0.02 3.03 0.01", "H -2.46 1.42 0.00", "H 0.01 -3.02 0.01", "H 2.61 1.50 0.01", "H -5.20 3.01 0.01", "N -2.59 -1.49 -1.01", "N 0.00 0.01 -1.01", "N 0.00 3.00 -1.00", "N -5.17 0.00 -1.01", "N -2.58 4.49 -1.01", "N 0.01 -2.98 -1.00", "N 2.59 1.50 -1.00", "N -2.58 1.50 -1.01", "N -5.17 3.00 -1.00", "Ti 0.86 1.51 -2.07", "Ti -4.30 1.50 -2.05", "Ti -1.72 0.01 -2.08", "H -5.17 -2.98 0.01", "H 2.58 -1.49 0.01", "H -2.59 -4.48 0.01", "Ti -1.72 -2.98 -2.07", "Ti 0.87 -1.49 -2.08", "Ti -1.72 2.99 -2.07"]}}, "as_the_other_functionals_relaxed_it": {"rev-vdW-DF2": {"lattice_longer_by_percent": 0.1, "distance_from_its_H_to_H_ang": 2.12}, "vdW-DF2": {"lattice_longer_by_percent": 2.5, "distance_from_its_H_to_H_ang": 2.18}}, "orbital_levels_from_the_vacuum_eV": {"about": "An empty level within 1.2 eV of the vacuum is left out.", "r²SCAN+rVV10": {"free_adsorbate": {"highest_filled": -4.97}}}, "runs_below": "They are those on the slab with its adsorbate, and any that ran out of memory. The references' had like inputs, and are left out with their warnings. The first steps were stopped after six on purpose, which the DFT code can call a failure.", "run_times": ["relaxations with a learned potential, and not DFT (142 atoms): 46 s on one shared H100.", "search for poses with the learned potential PET-MAD-S 1.6.0 and D3 (142 atoms): 1,674 s on 16 vCPUs (Intel Xeon).", "r²SCAN+rVV10 first steps from several poses in the DFT code, 3 runs (142 atoms): 614 to 1,763 s each on 8 vCPUs (AMD EPYC, Intel Xeon).", "r²SCAN+rVV10 relaxation, 2 runs (142 atoms): 132 to 410 s each on 8 vCPUs (AMD EPYC).", "run in the DFT code that needed more memory, 2 runs: 398 to 847 s each on 8 vCPUs (AMD EPYC).", "r²SCAN+rVV10 single point (142 atoms): 507 s on 16 vCPUs (AMD EPYC).", "r²SCAN+rVV10 single point, 2 runs (142 atoms): 563 to 829 s each on 8 vCPUs (AMD EPYC).", "rev-vdW-DF2 relaxation (142 atoms): 186 s on 8 vCPUs (AMD EPYC).", "rev-vdW-DF2 single point (142 atoms): 125 s on 8 vCPUs (AMD EPYC).", "vdW-DF2 relaxation (142 atoms): 493 s on 8 vCPUs (AMD EPYC).", "vdW-DF2 single point (142 atoms): 100 s on 16 vCPUs (AMD EPYC)."]}